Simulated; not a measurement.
{"formula": "Ba6Sb2I3Cl", "space_group": "C2/m", "property": "Bader charges", "method": {"name": "r²SCAN+rVV10, with Bader's analysis of the density", "program": "our DFT code", "known_error": "In our tests on over 100 crystals, our DFT code's and VASP's mean charges of an element differed by 0.01 e in the median, and by about 0.3 e at most, in perchlorates, where our DFT code's match a calculation with all the electrons."}, "notes": ["A Bader charge is not an oxidation state: in a salt it's usually smaller, and in an alloy it also counts how the atoms share the space.", "Our own script averages the atoms' charges, and gives any maximum of the density on a bond between two like atoms of a non-metal or metalloid to those atoms.", "Electrons between the atoms, as in an electride, count as an atom's unless the density has a maximum there.", "The values leave out spin–orbit coupling."], "values": {"mean_charges_e": {"Ba": 1.27, "Sb": -1.91, "I": -0.94, "Cl": -0.98}, "mean_basin_volumes_Å3": {"Ba": 31.5, "Sb": 57.4, "I": 53.3, "Cl": 35.6}}, "structure": {"cell": {"a": 21.497, "b": 4.954, "c": 9.735, "beta": 105.39}, "sites": [["Ba", "4i", 0.158, 0, 0.5883], ["Ba", "4i", 0.173, 0, 0.0673], ["Ba", "4i", 0.4982, 0, 0.2665], ["Sb", "4i", 0.339, 0, 0.1787], ["I", "2a", 0, 0, 0], ["I", "4i", 0.3305, 0, 0.6681], ["Cl", "2c", 0, 0, 0.5]], "relaxed_in": "r²SCAN+rVV10", "starting_structure": "a calculated one from the Alexandria database"}, "ground_state": {"method": "r²SCAN+rVV10", "program": "our DFT code", "energy_above_hull_meV_per_atom": 40, "magnetic_order": "none"}, "run_times": {"this_property": ["Our DFT code, r²SCAN+rVV10 single point with Bader charges (12 atoms, 200 k-points): 28 s on 16 vCPUs (Intel Xeon)."]}}